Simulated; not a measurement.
{"formula": "Y2MgS4", "space_group": "Fd-3m", "property": "point defect", "of": {"defect": "Mg vacancy"}, "method": {"name": "r²SCAN supercell at one k-point, searched from several starting structures in PBEsol, corrected for its size, and set against HSE06's band edges", "program": "VASP 6.6.1, with our DFT code for the band edges and the permittivity, and pydefect 0.10.1 for the correction"}, "notes": ["At a charge of 0 or above, the vacancy's holes can bond the anions around it in many ways. So further starting structures brought those anions together, or moved one towards the empty site. The most promising new structures, if any, were also relaxed in r²SCAN, and count where it finds them clearly lower. A still lower one isn't ruled out.", "The remaining notes are on the crystal's structure and ground state.", "The gap in r²SCAN is typically 20 to 30% too narrow, by our tests."], "caution": "Some of these results are doubtful; see the notes after them.", "structure": {"origin_choice": 2, "cell": {"a": 11.141}, "sites": [["Y", "16c", 0, 0, 0], ["Mg", "8b", 0.375, 0.375, 0.375], ["S", "32e", 0.2456, 0.2456, 0.2456]], "relaxed_in": "r²SCAN", "starting_structure": "a calculated one from the Materials Project"}, "values": {"host_band_gap_eV": 2.78, "stable_charges": null, "transition_levels": [{"charges": "0/-2", "above_valence_band_eV": null, "below_conduction_band_eV": null}], "formation_energy_with_fermi_level_at_valence_band_top_eV": {"+3": 0.84, "+2": 1.14, "0": null, "-2": 4.38}, "formation_energy_with_fermi_level_in_mid_gap_eV": 1.6, "growth_for_these_energies": {"favours_the_defect": "most", "chemical_potentials_from_elements_at_0_K_eV": {"Mg": -3.35}, "in_equilibrium_with": ["the phases into which the crystal would decompose, in its place", "elemental S", "solid MgS from the Materials Project"]}, "opposite_growth": {"chemical_potentials_from_elements_at_0_K_eV": {"Mg": -0.66}, "in_equilibrium_with": ["the phases into which the crystal would decompose, in its place", "solid MgS from the Materials Project", "solid Y₂S₃ (structure by analogy)", "solid Y₃S₄ (structure by analogy)"], "adds_to_formation_energy_eV": 2.69}}, "ground_state": {"method": "r²SCAN", "program": "our DFT code", "energy_above_hull_meV_per_atom": 11, "magnetic_order": "none"}, "notes_on_the_results": {"notes": ["Charges from +4 to −2 were calculated, in a supercell of 56 atoms whose images lie 11.1 Å apart. There, at one mean-value k-point, away from Γ, VASP relaxed 44 defect structures with PBEsol, and then, with r²SCAN, the best at each charge that the defect held. A relaxation stops, often at its first step in the second functional, once it is predicted to gain under 4 meV more in the first or 8 meV in the second, and that gain is counted. One that runs out of steps may have up to 50 meV left. The size correction (after Kumagai and Oba) uses a static permittivity of 11.8.", "Aligned by the mean electrostatic potential, HSE06's valence-band top lies 0.40 eV below r²SCAN's, and its conduction-band bottom 0.10 eV above r²SCAN's, whose gap is 2.28 eV with the supercell's settings. Unless it is said below, a deep level stays put while those edges move, so its depth changes by that edge's shift.", "The level (0/−2) isn't given: a further hole may well be held like the one before it, but this method can't show how deeply.", "At a charge of −2, its 4 nearest S (at first 2.50 Å away) move about 0.15 Å outwards. At a charge of +2, one S atom nearby moves 2.5 Å, into the empty site, and then has 2 S at 2.09 Å. At a charge of +3, with one unpaired electron and 61% of the atoms' spin on two S, one S atom nearby moves 2.8 Å, into the empty site, and then has 2 S at 2.06 Å.", "These energies put the crystal 11 meV per atom above its competing phases of other formulas, which is within the functional's error, so it is taken as level with them, which narrows the chemical potentials' range or fixes them.", "The following capture's numbers are only for information, and aren't settled, since one of its two states is never stable. At a charge of −1 the defect can capture an electron from the conduction-band bottom, which frees 1.98 eV. The atoms then move, by 2.5 amu^½ Å in mass-weighted distance, and give 0.52 eV to phonons, so the emission peaks at 1.46 eV. Of that relaxation, 0.19 eV is the correction for the cell's size, mostly for the ions' polarisation beyond it. The motion and its forces are only those within the cell. By the forces that set off that motion, the phonons' mean energy is 30 meV, and so the Huang–Rhys factor is 17. That makes the band 0.30 eV wide at half its height in the cold, and 0.41 eV at 300 K. The two states' parabolas cross 1.0 eV up, which is the classical barrier to capture without light. Any error in HSE06's gap passes into these energies. This capture is at the level (−1/−2), 0.80 eV above the valence-band top and 1.98 eV below the conduction-band bottom. That isn't among the levels above, since the state at a charge of −1 misses being stable by 0.01 eV where it comes nearest. In that state the hole traps itself. 53% of its orbital is on one S. The S's 3 bonds to Y, of 2.63 Å, lengthen by 0.10 Å.", "These further numbers aren't settled. A state at a charge of 0 isn't counted, since this method can't put a further, loosely held hole on the same footing as the trapped first one. If it is counted, then by r²SCAN's own states, at +4, +3, +2, +1, 0, −1 and −2, without the trapped one, the metastable (0/−1) lies 0.17 eV above the valence-band top, and (+2/−2) lies 0.81 eV above the valence-band top. A carrier in a wide orbital is counted from its band edge there, and moves with it from r²SCAN to HSE06. The energy of so spread a hole depends on the cell. At its one k-point, the perfect crystal's highest filled level lies 0.08 eV below the valence-band top.", "With the Fermi level at the valence-band top, Y on Mg's site and a distant vacancy of Y together cost 0.6 eV less, so there this vacancy may turn into such a pair. Whether a charge more positive than 0 is stable isn't known, since that turns on an energy that this method can't give.", "These numbers aren't settled, and are only for information. The charges that came out stable are +3, +2 and −2. With the Fermi level at the valence-band top, the formation energy came out at 0.85 eV at a charge of +4, 2.64 eV at +1 and 3.45 eV or less at 0. A bound isn't a run's energy, but that of the next charge with a weakly bound carrier added. Counted from the valence-band top, the runs put the level (+3/+2) at 0.30 eV and the level (+2/−2) at 0.81 eV.", "With the Fermi level at the valence-band top, the formation energy is 3.58 eV at a charge of −1. By these runs that charge is never stable.", "With the Fermi level less than 0.59 eV below the conduction-band bottom its energy is below zero, so it would form until it had pushed the Fermi level back.", "Only the nearest neighbours are listed, so longer bonds may be left out. HSE06 often makes so wide a gap too narrow, by a few tenths of an eV or, in the widest, by over 2 eV, so levels may lie further from one edge or both than is given, and one just inside the true gap may be missed. The edges' error also passes into the formation energies of charged states, and of those with a shallow or localised carrier."], "on_the_method": {"known_error": "This sort of defect wasn't checked systematically, but donors' levels deeper than 0.1 eV were 0.4 eV from measured ones on average, and anion vacancies' 0.6 eV; formation energies were 0.5 eV off for Schottky and Frenkel pairs, nearly all in halides, and a like calculation of neutral oxygen vacancies was 0.8 eV off."}}, "run_times": {"this_property": ["Our DFT code, r²SCAN single point (14 atoms, 3×3×3 k-mesh): 5 s on 4 vCPUs (Intel Xeon).", "Our DFT code, HSE06 single point (14 atoms, 3×3×3 k-mesh): 12 s on 16 vCPUs (AMD EPYC).", "Our DFT code, r²SCAN single point with band energies (14 atoms, 4×4×4 k-mesh, bands at 4 k-points): 7 s on 4 vCPUs (Intel Xeon).", "Our DFT code, r²SCAN DFPT Γ-point phonons, permittivity and Born charges with their ground state (14 atoms, 4×4×4 k-mesh, further k-points of its own for the field's response): 35 s on 16 vCPUs (AMD EPYC).", "pydefect, finite-size charge corrections, 47 runs: 1 to 3 s each on 4 vCPUs, summing to 1.9 min.", "Its runs, timed or not, include those on the perfect crystal, and any on an element, but not those behind its hull of competing phases."]}}